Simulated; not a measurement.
{"formula": "Nb6FeRu", "space_group": "I4/mmm", "property": "magnetic moments under pressure", "method": {"name": "r²SCAN, from cells of slightly less and more volume with the shape and atoms relaxed, at 0 K", "program": "dft", "known_error": "In our tests of r²SCAN on three strongly magnetic metals, the net moment's fall with pressure was within 12% of the measured one in two of them, but three times too small in YFe₂, and in 29 crystals whose d ln m/d ln V was 1 or more, another meta-GGA found no magnetic order in half, and typically differed by a factor of two in the rest."}, "notes": ["The remaining notes are on the crystal's structure and ground state.", "r²SCAN puts the magnetic metals Cr, Fe and Co too low in energy beside many of their compounds, so one that has been made can seem unstable, most of all where that element is among its competing phases.", "r²SCAN can give a metal moments that are too large, or that the real one lacks, and can choose the wrong order."], "values": {"log_moment_slope_with_log_volume": 2.34, "hydrostatic_bulk_modulus_GPa": 192}, "structure": {"cell": {"a": 4.56, "c": 12.836}, "sites": [["Nb", "4e", 0, 0, 0.2488], ["Nb", "8g", 0, 0.5, 0.1206], ["Fe", "2a", 0, 0, 0], ["Ru", "2b", 0, 0, 0.5]], "relaxed_in": "r²SCAN", "starting_structure": "a calculated one from the Alexandria database"}, "ground_state": {"method": "r²SCAN", "program": "dft", "energy_above_hull_meV_per_atom": 56, "magnetic_order": "antiferromagnetic"}, "notes_on_the_results": {"notes": ["With 2% less and more volume (steps of 0.02 in ln V), and the shape and atoms relaxed, in the same magnetic order, the pressure changes by +3.99 and −3.68 GPa, which is a bulk modulus of 192 GPa. Each 1% of volume changes a by 0.32% and c by 0.37%.", "The integral of the spin density's size, which is 0.50 μB per atom, changes by −4.58% when squeezed and by +4.77% when stretched, so d ln m/d ln V is 2.34."]}, "run_times": {"this_property": ["r²SCAN relaxation in a fixed cell, 5 runs (16 atoms, 324 k-points, spin-polarised): from 17 s to 41 s (both of those: 3 steps) on 16 vCPUs, summing to 2.5 min."]}}